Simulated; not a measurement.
{"film": "amorphous In₂O₃", "defect": "an oxygen vacancy", "series": "Oxygen vacancies in amorphous In₂O₃, from site to site", "method": "Plane-wave PAW DFT in our DFT code, at the one k-point (¼, ¼, ¼) and at the film's own fixed lattice. r²SCAN found the structures, with the middle of a smooth cutoff at 330 eV in the searches and then at 540 eV. HSE06, DD-PBE0 and HISS are single points at those structures, at 510 eV. DD-PBE0 has 1/ε∞ = 0.243 of exact exchange, by the film's calculated ε∞, and HISS is a double range-separated hybrid. An even number of electrons was relaxed without spin, and then tested for a lower magnetic state in r²SCAN, but in the hybrids only at saddles with a narrow gap. \"HSE06, relaxed\" is no single point, but has each structure converged again in HSE06. At each charge DFT relaxed starting structures about the site, and for a full shell that stayed there a learned potential proposed more. The lowest form at the site was taken, which needn't be the lowest in the cell. Where hops were searched, it then settled, step by step, into any lower minimum that it reaches with its electrons kept, either over less than 0.2 eV or, if that minimum is no hop away, by a way no higher than its lowest hop. Values are for the settled form unless they say otherwise. A vacancy lies at that O site of the perfect film which is left over when all O are matched to those by the least movement, so it can move while trapped electrons stay on some of the same metals. An ionised one often settles at another site, and its main level then includes that move. Annealing, which wasn't done, would let an ionised one find lower sites and the glass close up further about it, and so raise its levels. A formation energy has the Fermi level at the conduction edge, counts O from ½O₂ and H from ½H₂ at rest, and has Kumagai and Oba's correction for a charge's images. A level (q/q′) is the Fermi level at which those charges tie. Levels are counted from the same method's conduction edge in the perfect cell, with its atoms at rest, so a negative one is in the gap and a positive one in the band. That edge is at Γ, from a 2×2×2 mesh. Electrons that spread over more than a quarter of the atoms are the band's, and give no value. Atoms' shares and charges, lengths and harmonic wavenumbers are r²SCAN's. A free energy adds the ideal gas and three modes for each atom that comes or goes, and no other change in the film's vibrations or edges. To see whether the glass itself had relaxed, each full shell's form was undone, with any missing O put back in the best of up to 25 holes. A form one hop away wasn't, and may include such a gain. It's the end of one of the lowest few hops, and others may end lower. In, Ga and Zn count as bonded to O within 2.65, 2.35 and 2.5 Å, and to H within 2.45, 2.2 and 2.25. A bond to O is broken or made if it passes that by 0.15 Å on both sides. Coordinates are in Å from the O, the vacant site, the H or the middle of two H.", "film's_making": "The film is modelled by 7 cubic, periodic and stoichiometric cells of 180 atoms, with no surface and no hydrogen of their own. A learned potential cooled each from a melt, at 30 K/ps from 1,900 to 700 K, at no pressure. Most compositions were cooled more slowly, but those like this one then tend to crystallise. 5 more of this film's cells were dropped for beginning to crystallise. r²SCAN relaxed the cells to zero pressure, though a cube keeps a shear stress of about 1 GPa, and aged them: it put a vacancy (neutral, and +2) or a proton at each O, or a hydride beside each metal atom, relaxed, undid that and relaxed again, and kept any form that was over 0.04 eV lower with no O–O or metal–metal bond. A wider search can still find lower ones. A sputtered or ALD film isn't made so, and its structure may differ.", "known_errors": "At 34 sites r²SCAN's search was repeated with twice the effort and another seed. Of their 60 forms, 49 kept their energy within 0.05 eV. Seven came out lower, by up to 0.4 eV (about 30% of r²SCAN's gap), and four higher, by up to 0.75. Forms in five compositions were relaxed again in cells eight times as large, in r²SCAN at the lower cutoff and with no new search. Some bare vacancies then gave their electrons to the band, and fell by 0.4 to 1.5 eV (30% of r²SCAN's gap or more), so the small cell can hold forms that a film wouldn't. They were all three neutral ones whose filled level lay within 0.3 eV of the conduction edge, three of 13 from there to 0.7, and seven of nine at +1 within 0.6, but none of 13 deeper forms. With electrons kept at the defect, 39 levels moved by 0.05 eV (root mean square; 4% of that gap), and 81 formation energies by 0.06, but 20 others, in which more than five atoms move over 0.5 Å, by 0.18 (15%). At the same structures, 16 r²SCAN levels differed in VASP by 0.04 eV, and 40 formation energies by 0.07 (root mean squares; 3 and 5% of the gap). From each method's conduction edge, 29 levels lay on average 0.57 eV higher in r²SCAN than in the RPA with G₀W₀'s edge, and 0.40 higher in HSE06 (19 and 14% of G₀W₀'s gap). DD-PBE0's and HISS's differed from the RPA's by 2 and 5% of it (root mean squares), though their gaps are 17% wider. Where the ionised vacancy barely stays at its site, how far it settles depends on the search. ", "lab_check": "We found no measured thermodynamic level or formation energy of this defect in an amorphous film, so those and their trends with composition are unchecked. In crystalline ZnO, each method makes the vacancy deep, with no stable +1 charge, as is observed. Its filled level's depth there was 32% (1.0 eV) less than its absorption peak's energy in HSE06, which misses our bar of 0.8 eV, and 9 to 11% less in DD-PBE0 and HISS. With no bar set, 53 neutral vacancies' filled levels in amorphous InGaZnO₄ were compared with the mean optical depths of states in two sorts of transistor, which were put down to vacancies only by comparison with DFT. On average HSE06's were 17 and 31% too shallow, DD-PBE0's 36 and 13% too deep, and HISS's within 15%. HSE06's gap of amorphous InGaZnO₄ is 21% under measured ones, and DD-PBE0's and HISS's are 8 to 9% over.", "cell": {"atoms": "In72 O108", "side_Å": 13.46, "film's_density_g/cm³": 6.77}, "site": "cell 1, site 115 (In3), an O that was chosen at random, apart from its cell's others, but its defect then led to a lower form of the cell, in which it needn't be a typical one", "that_O_in_the_perfect_film": {"its_metals_(and_how_many_O_each_has)": "In at 2.07 Å (5 O), In at 2.07 Å (5 O), In at 2.16 Å (5 O)", "Bader_charge_e": -1.28, "electron's_potential_energy_over_the_mean_at_O_eV": -0.32, "atoms_within_3.5_Å_xyz": "O 0.00 0.00 0.00; In 0.51 -1.85 0.76; In 1.37 1.45 0.56; In -0.56 0.63 -1.98; O 0.63 2.31 -1.28; O 2.12 -1.11 2.21; O -0.81 -3.17 -0.14; O -1.33 -1.11 -2.78; O 0.15 3.04 1.34; In -1.42 1.81 2.43; O 2.39 -2.33 -0.20; O -2.24 1.85 -1.74; O 0.09 0.81 3.32; O -0.60 -2.22 2.53; O 3.34 0.90 -0.01"}, "cell's_gap_eV": {"r²SCAN": 1.09, "HSE06": 2.06, "DD-PBE0": 2.68, "HISS": 3.01, "HSE06, relaxed": 2.12}, "calculated_static_permittivity_in_the_correction": 15.9, "charges": [{"charge": "+2", "starting_structures": "28, of which 6 went to another place or bonding", "film's_change": {"furthest_move": "In by 0.91 Å", "move_over_0.5_Å": "4 In and 5 O", "bonds_broken": "7 In–O", "bonds_made": "6 In–O"}, "atoms_within_3.5_Å_xyz": "In 1.54 1.36 0.64; O 0.64 1.95 -1.16; O 1.95 -0.55 1.64; In -0.64 0.85 -2.41; In 0.83 -2.37 1.04; O -0.76 -3.13 -0.08; O 0.21 2.95 1.31; O -1.31 -0.98 -2.91; O -0.51 -2.06 2.59; O -2.20 1.98 -1.70; In -1.42 1.85 2.50; O 2.48 -2.37 -0.29", "formation_energy_eV": {"r²SCAN": 3.16, "HSE06": 3.09, "DD-PBE0": 3.66, "HISS": 3.97, "HSE06, relaxed": 3.15}, "of_which_the_images'_correction_in_r²SCAN_eV": 0.35, "a_lower_form_one_hop_away": {"hop": "the vacancy moves", "barrier_in_r²SCAN_eV": 0.28, "formation_energy_eV": {"r²SCAN": 1.3, "HSE06": 1.36, "DD-PBE0": 1.93, "HISS": 2.47, "HSE06, relaxed": 1.4}}}, {"charge": "+1", "starting_structures": "3, of which 2 gave electrons to the conduction band", "trapped_electrons": {"of_the_highest_filled_level": "In with 4 O has 20% (and gains 0.33 e), In with 4 O has 18% (and gains 0.32 e)", "closest_of_those_metals": "In–In at 3.21 Å, against 3.42 in the perfect film"}, "film's_change": {"furthest_move": "In by 0.42 Å", "bonds_broken": "1 In–O"}, "trapped_electrons'_Kohn–Sham_level_eV": {"r²SCAN": -0.78, "HSE06": -1.3, "DD-PBE0": -1.91, "HISS": -1.96, "HSE06, relaxed": -1.27}, "formation_energy_eV": {"r²SCAN": 3.85, "HSE06": 3.86, "DD-PBE0": 4.15, "HISS": 4.69, "HSE06, relaxed": 3.89}, "of_which_the_images'_correction_in_r²SCAN_eV": 0.11}, {"charge": "0", "starting_structures": "23, of which 3 gave electrons to the conduction band", "trapped_electrons": {"of_the_highest_filled_level": "In with 4 O has 19% (and gains 0.61 e), In with 4 O has 17% (and gains 0.51 e)", "closest_of_those_metals": "In–In at 2.86 Å, against 3.42 in the perfect film"}, "film's_change": {"furthest_move": "In by 0.43 Å", "bonds_broken": "1 In–O"}, "atoms_within_3.5_Å_xyz": "In 0.46 -1.56 0.66; In 1.25 1.19 0.60; In -0.63 0.78 -2.26; O 0.57 2.15 -1.24; O -0.73 -3.07 -0.18; O 0.15 2.97 1.31; O -1.29 -1.05 -2.83; O -0.58 -2.19 2.44; O 2.39 -2.33 -0.19; O 0.07 0.76 3.27; O 2.22 -1.17 2.29; In -1.43 1.85 2.47; O 3.31 0.89 -0.02; O -2.28 1.89 -1.76", "trapped_electrons'_Kohn–Sham_level_eV": {"r²SCAN": -0.84, "HSE06": -1.41, "DD-PBE0": -2.02, "HISS": -2.02, "HSE06, relaxed": -1.47}, "formation_energy_eV": {"r²SCAN": 3.35, "HSE06": 3.1, "DD-PBE0": 3.1, "HISS": 3.47, "HSE06, relaxed": 3.1}}], "level_(+2/0)_from_the_conduction_edge_eV": {"r²SCAN": 0.09, "HSE06": 0.0, "DD-PBE0": -0.28, "HISS": -0.25, "HSE06, relaxed": -0.02}, "that_level_with_the_lower_forms_one_hop_away_eV": {"r²SCAN": 1.02, "HSE06": 0.87, "DD-PBE0": 0.59, "HISS": 0.5, "HSE06, relaxed": 0.85}, "stable_charge_at_the_conduction_edge,_before_any_hop": {"r²SCAN": "+2", "HSE06": "+2", "DD-PBE0": "0", "HISS": "0", "HSE06, relaxed": "0"}, "those_methods_agree_on_it": false, "levels_with_every_charge_at_the_chosen_site_eV": {"(+2/+1)": {"r²SCAN": 0.69, "HSE06": 0.77, "DD-PBE0": 0.49, "HISS": 0.72, "HSE06, relaxed": 0.74}, "(+1/0)": {"r²SCAN": -0.5, "HSE06": -0.77, "DD-PBE0": -1.05, "HISS": -1.22, "HSE06, relaxed": -0.79}}, "correlation_energy_U_there,_the_second_electron's_level_less_the_first's_eV": {"r²SCAN": -1.19, "HSE06": -1.54, "DD-PBE0": -1.54, "HISS": -1.94, "HSE06, relaxed": -1.53}, "notes": ["Adding this defect and undoing it lowered the cell by 1.12 eV in r²SCAN, so the search began again from the lower cell, in which the chosen O may have moved, and all values are counted from that.", "At charge +2, the film doesn't go back once the defect is undone, but in r²SCAN stays 0.06 eV over where it began.", "In DD-PBE0, HISS and relaxed HSE06, the other charge is the stable one after that hop."], "note_on_the_runs": "A run of rough relaxations has up to four, with the time of all and the steps of the longest.", "run_times": ["rough r²SCAN relaxations of a search, in our DFT code, 19 runs (179 to 180 atoms): 9 to 29 s each on one H200.", "relaxations with a learned potential, and not DFT, 4 runs (179 atoms): 6 to 8 s each on one shared H100.", "rough r²SCAN relaxations of a search, in our DFT code, 68 runs (179 to 180 atoms): 44 to 1,135 s each on 8 vCPUs (AMD EPYC).", "r²SCAN relaxation and single point, in our DFT code, 8 runs (179 to 180 atoms): 245 to 796 s each on 8 vCPUs (AMD EPYC).", "single points in HSE06, DD-PBE0, HISS, with the search for lower states, in our DFT code, 4 runs (179 to 180 atoms): 41 to 156 s each on one H200.", "HSE06 relaxation and single point, in our DFT code, 3 runs (179 to 180 atoms): 22 to 65 s each on one H200.", "HSE06 relaxation and single point, in our DFT code (179 atoms): 28 s on one H100.", "the molecule O₂ in each method, in our DFT code (2 atoms): 53 s on one H200.", "r²SCAN force constants by finite differences, in our DFT code (180 atoms): 308 s on 8 vCPUs (AMD EPYC).", "single points in r²SCAN, HSE06, DD-PBE0, HISS, with the search for lower states, in our DFT code (180 atoms): 137 s on one H200.", "single points in HSE06, with the search for lower states, in our DFT code (180 atoms): 39 s on one H200.", "r²SCAN relaxation and single point, in our DFT code (180 atoms): 13 s on one H200."]}